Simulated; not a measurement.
{"material": "amorphous SiO₂/largely crystalline HfO₂ with an oxide layer of Ga", "family": "dipole layers between amorphous silica and largely crystalline hafnia", "design": {"dopant": "Ga", "codopant": null, "share": 50}, "added_cations_1e14_per_cm2": {"Ga": 7.26}, "method": "Learned potentials made this structure. NEP89 quenched the two films, and PET-MAD relaxed them, and then, with every mass set to 25 u, melted the middle of the stack at 5000 K, held it at 3200 K for 4.5 ps, cooled it to 1400 K in 9 ps and then to 100 K, and relaxed it. r²SCAN at 500 eV (PAW, Γ point, dipole correction) then relaxed it for up to 12 steps, towards 0.12 eV/Å. Atoms tagged 0 stayed where the potentials put them, and those tagged 2 moved as one body. The undoped stacks' and crystalline oxides' values were calculated beforehand in the DFT code, with the same PAW files. A threshold shift is the vacuum step of a blank, which is the same stack with a layer of HfO₂, less this stack's.", "check_against_measurements": "This method missed its check: for six elements, differences between mean shifts were 0.32 V off, where 0.25 was allowed and predicting no change gives 0.44. That supports a large change's direction, and not its size. The other quantities are unchecked. No measured shift was compared for Ga.", "limits": "There is no silicon channel, gate metal or fixed charge, and the layer was put at the interface by hand. The potentials have no explicit long-range electrostatics. PET-MAD's energies favour large dipoles more than r²SCAN's do, so it probably exaggerates differences between layers. The slab's free faces can set its gap. The melt's height is fixed by an assumed volume for each oxide, which the added thickness mostly repeats.", "note": "This is one small glass. Its step scatters from glass to glass by 0.6 to 1.2 V, depending on the layer, so only the mean of many is a prediction. A state's shares are as the DFT code divides it among the atoms, and another division would give other shares.", "zero_of_the_shifts": "The blank only adds HfO₂ to HfO₂, which should shift nothing, yet its vacuum step lies 0.26 ± 0.05 V from that of the stack with no layer, for an unknown cause. So the zero of these shifts is unsure by about that much, and those from the blank were mostly more negative than the measured ones.", "threshold_shift_of_all_cells_V": {"mean": 0.137, "standard_error": 0.067, "cells": 128, "mean_from_the_stack_with_no_layer": 0.402}, "r2SCAN": {"vacuum_step_hafnia_less_silica_eV": -2.355, "slab_gap_eV": 4.042, "highest_filled_state_shares": {"O": 0.95, "Si": 0.01, "Hf": 0.02, "Ga": 0.02}, "lowest_empty_state_shares": {"O": 0.4, "Si": 0.0, "Hf": 0.6, "Ga": 0.0}, "threshold_shift_V": 0.854, "largest_force_left_eV_per_angstrom": 0.058, "dopants": {"Ga": {"effective_coordination_number": 4.18, "oxygen_bond_angstrom": 1.867, "share_of_its_oxygens_on_Si": 0.38, "share_of_its_oxygens_on_Hf": 0.65}}, "Si_O_Si_bridges": 41, "oxygens_on_one_Si": 14, "O_O_bonds": 0}, "structure_from_the_learned_potentials": {"cell_angstrom": [10.5, 10.5, 29.0], "elements": "O Si O O O O Si O O O Si O O O Si O O Si O Si O Si O O O Si O Si Si O Si Si O O O O Si O O O O O Si O O O O O Si Si Si Si O O O O O O O O Si O O Si Si Si O O Si O Si O O Hf O Hf Hf Hf Hf O Hf O Hf Hf O O Hf O Hf O Hf O Hf O O Hf O O O Hf O Hf O O O O O O O O O O Hf O O O O O O O O O O O Hf Hf Hf O Hf O O Hf O O O O Hf O Hf O Hf O O O O Ga Ga Ga O Ga O O O Ga Ga O O Ga O Ga O O O O", "tags": "01010000100110100100010101110100001000111101111011010101101111101001001111221122122112121211222211111221222112212122211112221221111212111222212111111111111111111111", "positions_angstrom": [[2.121, 7.28, 5.413], [6.11, 8.526, 10.12], [10.264, 1.556, 8.148], [3.419, 2.76, 11.901], [2.691, 8.242, 7.902], [8.355, 8.876, 6.967], [4.831, 10.38, 6.296], [0.05, 10.174, 6.187], [5.485, 1.096, 11.824], [6.27, 8.581, 8.535], [0.687, 0.964, 6.924], [1.892, 9.126, 10.514], [1.317, 2.607, 10.276], [10.127, 7.461, 5.784], [1.385, 7.751, 11.228], [0.096, 8.623, 8.2], [5.405, 4.219, 6.563], [5.906, 5.586, 10.285], [1.073, 3.748, 7.753], [0.381, 2.865, 8.907], [3.674, 9.359, 5.718], [8.194, 3.312, 10.618], [3.021, 3.514, 5.89], [6.585, 7.043, 10.57], [0.8, 4.905, 5.429], [3.922, 6.3, 12.536], [3.345, 5.471, 13.8], [4.682, 2.18, 12.743], [0.868, 6.426, 5.996], [4.648, 5.476, 11.327], [1.425, 3.586, 6.177], [3.498, 0.993, 8.519], [4.831, 1.484, 5.822], [4.603, 10.494, 7.889], [6.983, 9.697, 10.8], [6.742, 6.724, 6.806], [9.913, 8.779, 6.737], [4.023, 2.496, 8.121], [3.385, 0.66, 10.072], [1.201, 4.108, 12.58], [8.618, 8.373, 13.975], [8.359, 3.485, 12.239], [6.857, 8.356, 7.049], [7.948, 10.427, 16.044], [0.042, 8.012, 12.084], [9.504, 3.513, 9.653], [7.013, 4.399, 10.298], [1.055, 6.288, 7.615], [10.168, 7.978, 13.652], [8.77, 3.467, 15.74], [1.317, 7.613, 8.505], [7.253, 3.829, 13.404], [0.813, 2.128, 5.774], [5.742, 3.36, 13.044], [2.126, 0.716, 7.667], [3.262, 9.908, 12.455], [1.377, 1.56, 13.019], [6.137, 9.443, 6.053], [1.278, 0.839, 15.713], [1.137, 6.865, 9.928], [3.35, 9.753, 10.864], [7.667, 1.764, 10.454], [2.518, 7.05, 12.099], [5.452, 5.758, 7.176], [7.018, 0.671, 11.471], [3.242, 7.932, 6.385], [4.287, 6.706, 6.569], [4.539, 8.756, 10.461], [4.372, 2.923, 6.578], [5.309, 5.519, 8.783], [1.793, 2.793, 11.86], [10.107, 3.588, 14.841], [7.609, 2.938, 14.752], [7.774, 5.774, 18.028], [2.667, 3.422, 21.566], [4.417, 4.837, 22.052], [4.489, 5.676, 17.866], [9.682, 3.416, 19.375], [4.417, 10.084, 22.065], [6.171, 5.949, 21.772], [6.412, 8.442, 19.565], [9.666, 3.419, 21.57], [0.917, 4.834, 22.052], [2.515, 8.787, 19.366], [1.038, 4.553, 19.957], [2.667, 0.697, 21.769], [9.718, 8.897, 19.444], [4.416, 8.71, 23.537], [1.014, 0.52, 17.693], [7.913, 3.461, 23.525], [2.676, 0.078, 14.135], [1.45, 6.369, 16.252], [9.668, 2.168, 23.154], [2.666, 8.67, 21.582], [4.413, 3.465, 23.523], [0.918, 10.082, 22.065], [6.24, 1.43, 18.014], [7.892, 9.784, 20.008], [9.04, 2.563, 17.066], [1.207, 5.927, 18.307], [5.849, 9.331, 17.867], [7.919, 4.834, 22.055], [0.916, 6.268, 23.583], [7.716, 7.27, 16.428], [4.418, 1.026, 23.582], [6.164, 3.424, 21.568], [6.164, 8.672, 21.582], [0.961, 2.235, 18.823], [8.131, 2.145, 19.424], [0.918, 1.024, 23.584], [0.92, 3.463, 23.523], [9.578, 10.492, 18.113], [2.667, 7.415, 23.161], [4.33, 2.002, 19.46], [7.922, 6.268, 23.586], [9.667, 0.691, 21.774], [6.169, 0.697, 21.772], [0.726, 7.43, 19.558], [7.855, 0.563, 12.855], [4.755, 6.639, 16.218], [0.954, 10.03, 19.932], [9.668, 5.947, 21.768], [9.665, 8.668, 21.581], [4.417, 6.27, 23.581], [6.22, 3.077, 19.395], [7.916, 10.082, 22.067], [6.167, 2.172, 23.153], [10.138, 6.433, 14.225], [2.751, 3.269, 19.501], [0.78, 8.858, 14.45], [3.237, 8.947, 15.29], [2.668, 2.173, 23.151], [3.097, 7.037, 18.606], [2.666, 5.949, 21.767], [5.972, 6.66, 18.846], [6.058, 9.121, 14.88], [1.502, 5.086, 14.357], [7.917, 1.023, 23.587], [9.669, 7.415, 23.161], [0.917, 8.71, 23.537], [6.169, 7.418, 23.163], [4.485, 9.558, 19.939], [7.912, 8.709, 23.539], [8.358, 4.973, 16.172], [7.886, 4.622, 19.855], [1.664, 8.168, 15.953], [8.277, 6.391, 14.839], [4.722, 7.822, 14.842], [4.921, 7.405, 13.116], [7.615, 9.963, 14.212], [6.166, 4.348, 17.826], [1.11, 8.914, 17.548], [2.729, 4.513, 17.929], [6.939, 8.919, 16.48], [8.054, 1.053, 17.671], [2.971, 10.49, 18.088], [8.307, 7.522, 18.996], [4.753, 0.39, 18.504], [4.428, 4.527, 19.907], [0.931, 2.349, 14.687], [7.29, 5.421, 13.682], [9.811, 5.112, 18.212], [2.132, 3.55, 15.292], [4.094, 1.416, 14.077]]}, "structure_after_r2SCAN": {"cell_angstrom": [10.5, 10.5, 29.0], "elements": "O Si O O O O Si O O O Si O O O Si O O Si O Si O Si O O O Si O Si Si O Si Si O O O O Si O O O O O Si O O O O O Si Si Si Si O O O O O O O O Si O O Si Si Si O O Si O Si O O Hf O Hf Hf Hf Hf O Hf O Hf Hf O O Hf O Hf O Hf O Hf O O Hf O O O Hf O Hf O O O O O O O O O O Hf O O O O O O O O O O O Hf Hf Hf O Hf O O Hf O O O O Hf O Hf O Hf O O O O Ga Ga Ga O Ga O O O Ga Ga O O Ga O Ga O O O O", "tags": "01010000100110100100010101110100001000111101111011010101101111101001001111221122122112121211222211111221222112212122211112221221111212111222212111111111111111111111", "positions_angstrom": [[2.121, 7.28, 5.413], [6.256, 8.545, 10.12], [10.264, 1.556, 8.148], [3.655, 2.801, 11.787], [2.691, 8.242, 7.902], [8.355, 8.876, 6.967], [4.831, 10.38, 6.296], [0.05, 10.174, 6.187], [5.698, 1.131, 11.805], [6.27, 8.581, 8.535], [0.687, 0.964, 6.924], [2.09, 9.109, 10.438], [1.386, 2.625, 10.255], [10.127, 7.461, 5.784], [1.568, 7.78, 11.2], [0.096, 8.623, 8.2], [5.405, 4.219, 6.563], [5.997, 5.619, 10.242], [1.073, 3.748, 7.753], [0.381, 2.865, 8.907], [3.674, 9.359, 5.718], [8.274, 3.366, 10.576], [3.021, 3.514, 5.89], [6.734, 7.049, 10.52], [0.8, 4.905, 5.429], [4.137, 6.415, 12.534], [3.665, 5.612, 13.854], [4.907, 2.262, 12.67], [0.868, 6.426, 5.996], [4.785, 5.544, 11.331], [1.425, 3.586, 6.177], [3.498, 0.993, 8.519], [4.831, 1.484, 5.822], [4.603, 10.494, 7.889], [7.168, 9.716, 10.754], [6.742, 6.724, 6.806], [9.913, 8.779, 6.737], [4.023, 2.496, 8.121], [3.475, 0.702, 10.08], [1.559, 4.213, 12.507], [8.934, 8.479, 13.934], [8.5, 3.57, 12.179], [6.857, 8.356, 7.049], [8.478, 10.511, 15.931], [0.282, 8.195, 12.069], [9.573, 3.588, 9.623], [7.079, 4.419, 10.245], [1.055, 6.288, 7.615], [10.485, 8.122, 13.637], [9.16, 3.554, 15.581], [1.317, 7.613, 8.505], [7.454, 3.933, 13.383], [0.813, 2.128, 5.774], [5.948, 3.452, 13.017], [2.126, 0.716, 7.667], [3.41, 9.949, 12.417], [1.648, 1.651, 12.975], [6.137, 9.443, 6.053], [1.702, 0.984, 15.68], [1.195, 6.88, 9.944], [3.504, 9.783, 10.836], [7.8, 1.814, 10.38], [2.66, 7.062, 12.125], [5.452, 5.758, 7.176], [7.213, 0.702, 11.402], [3.242, 7.932, 6.385], [4.287, 6.706, 6.569], [4.704, 8.791, 10.497], [4.372, 2.923, 6.578], [5.309, 5.519, 8.783], [2.021, 2.849, 11.778], [10.366, 3.62, 14.516], [7.855, 3.084, 14.745], [8.474, 5.912, 17.948], [3.401, 3.574, 21.478], [5.151, 4.989, 21.964], [5.192, 5.847, 17.782], [10.383, 3.57, 19.312], [5.151, 10.236, 21.978], [6.906, 6.101, 21.684], [7.134, 8.608, 19.474], [10.4, 3.571, 21.482], [1.651, 4.986, 21.964], [3.218, 8.929, 19.288], [1.758, 4.722, 19.877], [3.401, 0.849, 21.682], [10.44, 9.034, 19.326], [5.15, 8.862, 23.45], [1.659, 0.687, 17.664], [8.647, 3.613, 23.437], [2.951, 0.171, 14.096], [1.878, 6.519, 16.193], [10.402, 2.32, 23.066], [3.4, 8.823, 21.494], [5.148, 3.617, 23.435], [1.652, 10.234, 21.978], [6.927, 1.562, 17.958], [8.623, 9.928, 19.924], [9.589, 2.656, 16.86], [1.892, 6.074, 18.222], [6.487, 9.474, 17.806], [8.653, 4.986, 21.968], [1.651, 6.421, 23.495], [8.24, 7.364, 16.357], [5.152, 1.178, 23.494], [6.898, 3.576, 21.48], [6.899, 8.824, 21.494], [1.644, 2.412, 18.75], [8.832, 2.33, 19.325], [1.652, 1.176, 23.496], [1.654, 3.615, 23.435], [10.227, 10.664, 18.024], [3.402, 7.568, 23.074], [5.008, 2.162, 19.339], [8.657, 6.42, 23.498], [10.401, 0.843, 21.687], [6.903, 0.849, 21.684], [1.452, 7.569, 19.51], [8.132, 0.657, 12.736], [5.358, 6.806, 16.126], [1.659, 10.196, 19.847], [10.402, 6.099, 21.68], [10.399, 8.82, 21.493], [5.151, 6.422, 23.494], [6.925, 3.223, 19.306], [8.65, 10.234, 21.98], [6.902, 2.324, 23.065], [10.496, 6.558, 14.157], [3.46, 3.453, 19.411], [1.093, 8.996, 14.451], [3.618, 9.056, 15.22], [3.402, 2.325, 23.064], [3.778, 7.205, 18.485], [3.4, 6.101, 21.679], [6.674, 6.821, 18.781], [6.462, 9.262, 14.833], [1.789, 5.212, 14.262], [8.652, 1.175, 23.5], [10.403, 7.567, 23.074], [1.652, 8.862, 23.45], [6.903, 7.57, 23.075], [5.193, 9.736, 19.868], [8.647, 8.861, 23.451], [8.928, 5.082, 16.074], [8.593, 4.791, 19.788], [2.059, 8.304, 15.9], [8.635, 6.463, 14.749], [5.119, 7.973, 14.756], [5.138, 7.567, 13.018], [7.99, 10.108, 14.131], [6.854, 4.496, 17.755], [1.668, 9.066, 17.533], [3.439, 4.689, 17.835], [7.457, 8.997, 16.363], [8.698, 1.154, 17.52], [3.634, 10.603, 17.986], [9.024, 7.689, 18.852], [5.417, 0.539, 18.395], [5.129, 4.689, 19.829], [1.257, 2.464, 14.631], [7.534, 5.524, 13.677], [10.494, 5.226, 18.118], [2.316, 3.736, 15.348], [4.338, 1.528, 14.023]]}, "run_times": ["melt and quench of 2 cells with the learned potential PET-MAD, 64 runs (164 atoms): 2,658 to 6,344 s each on 4 vCPUs (AMD EPYC, Intel Xeon).", "r²SCAN relaxation, 128 runs (164 atoms): 89 to 1,094 s each on 16 vCPUs (AMD EPYC, Intel Xeon).", "HSE06 single point, 4 runs (164 atoms): 358 to 728 s each on 16 vCPUs (AMD EPYC, Intel Xeon)."]}